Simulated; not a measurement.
{"title": "AsH₃(g) → AsH₂* + H*, at two top atoms that face each other across a trough (bare Al and bare N) on AlN(10-10)", "sort": "dissociative adsorption", "process": "epitaxy on AlN from the vapour, or its doping, pretreatment or contamination", "equation": "AsH₃(g) → AsH₂* + H*", "surface": "AlN(10-10): the unreconstructed m-plane. It is clean. The site is two top atoms that face each other across a trough (Al and N), which are bare. In the equation, * marks a group on the surface.", "molecules": ["arsine"], "series": [{"series": "dissociative adsorption, as the reaction changes (crystal: AlN; face: (10-10); cover of the other sites: none; at two top atoms that face each other across a trough (bare Al and bare N))", "what_changes": "the reaction", "here": "AsH₃(g) → AsH₂* + H*"}, {"series": "dissociative adsorption, as the crystal changes (reaction: AsH₃(g) → AsH₂* + H*; face: (10-10); cover of the other sites: none; site: two top atoms that face each other across a trough)", "what_changes": "the crystal", "here": "AlN, at two top atoms that face each other across a trough (bare Al and bare N)"}, {"series": "dissociative adsorption, as the site changes (reaction: AsH₃(g) → AsH₂* + H*; crystal: AlN; face: (10-10); cover of the other sites: none)", "what_changes": "the site", "here": "at two top atoms that face each other across a trough (bare Al and bare N)"}], "method": {"slab": "The slab has 6 atomic layers, and was built at the bulk's r²SCAN+rVV10 lattice constants. Its lowest two layers are held, as is the underside's ending of H. The top's reconstruction and cover were chosen, and weren't tested against others. For this record DFT relaxed all but the 48 held atoms of the slab's 112 (Al₄₈N₄₈H₁₆), in a periodic cell of 12.42 by 9.95 Å at 90° (1.23 nm²) that is 25 Å high. Any DFT that went into making the slab beforehand, as for its lattice constants, was done in our DFT code, another plane-wave PAW code.", "dft": "Plane-wave PAW DFT in VASP 6.6.1, with a cutoff of 500 eV, a 2×2 mesh of k-points shifted from Γ by 0.5 and 0.5 of a step, Gaussian smearing of 0.02 eV and a dipole correction. Each gas is one molecule in a box, at the same cutoff. The PAW datasets are VASP's Al, As_d, H_GW and N_GW_new, whose projectors are applied in real space on slabs. Structures were converged on r²SCAN+rVV10's own forces, to 0.03 eV/Å unless a doubt says otherwise, by our optimiser, in which a learned potential only chooses the next point. Each energy is then a single point from a fresh start, with its total moment held at a whole number. Where a closed shell on a slab had orbitals that polarise easily, or a narrow gap, a start with opposed moments was tried too, and a triplet if that won, if the gap was narrow or, in r²SCAN+rVV10, if one atom had filled and empty levels close together. A molecule with a small gap was tried at other total moments. Other methods began from r²SCAN+rVV10's moments, and on a slab kept an open shell's total. The lowest state is given, and that search can miss a lower one. The values in HSE06-D3(BJ), rev-vdW-DF2 and RPBE are such single points on r²SCAN+rVV10's structures, and not those methods' own minima or saddles. RPBE has no dispersion term, so can put a state that dispersion binds, as it does a large adsorbed molecule, far too high. Short launches in RPBE start each run, seed its spins, and print the charges of r²SCAN+rVV10's orbitals, which they then hold still. Their energies and forces, of which VASP can warn, aren't used.", "search": "Paths were searched with the potential PET-MAD (PET-MAD-S 1.6, learned from r²SCAN without spin), with D3(BJ) added. From 2 choices of reacting atoms it relaxed 102 poses with the bonds half made, tried to climb from 10 of them to saddles, and drove the bonds from 10 other starts, and found 13 paths, repeats included. The choices were of these sorts: AsH₂ goes to the Al atom and H to the N atom; AsH₂ goes to the N atom and H to the Al atom. 4 of the lowest paths were then tried in DFT. The record gives one that runs downhill from the gas if there is one, and otherwise the lowest, preferring those without side reactions. Each saddle has a negative curvature in DFT, and was followed down on both sides. A lower path, or another reaction altogether, may exist. Any barrier between the gas and the path's start wasn't searched for in DFT.", "zero_point_terms": "They are harmonic, from the vibrations of 12 atoms at and around the reacting bonds, with all the others held. Each is for r²SCAN+rVV10's own states, and needn't suit a method whose value is between others. DFT's are from central differences of 0.03 Å, which soften the turning of an X–H, so that a free H₂'s or HF's reads up to about 200i cm⁻¹. "}, "known_errors": ["This sort of step missed our check against measurements. Against 3 measured activation energies of hydrides' and HCl's sticking on Si(001) and Ge(001), with zero-point terms added and the lowest of our mechanisms for each, r²SCAN+rVV10 was off by 0.33 eV on average (98% of their mean size), and too low in each. On the same structures the error was 0.26 eV (77%) in HSE06-D3(BJ), 0.21 eV (62%) in rev-vdW-DF2, 0.19 eV (57%) in RPBE. An apparent activation energy of sticking is only a rough measure of the saddle's energy from the gas. These checks, and any counts of repeated searches, are from calculations in our DFT code, another code. On our DFT code's structures for 81 cases, VASP's barriers and energies differed from that code's by a mean 0.016 eV in r²SCAN+rVV10 (1.4% of their mean size), by 0.009 eV or less in HSE06-D3(BJ) and RPBE (under 1%), and by 0.031 eV in rev-vdW-DF2 (3%). In the 38 quickest of 64 cases that were repeated whole, r²SCAN+rVV10's values differed by a median 0.013 eV (1%). But three of those searches ended with another path or site, and had values up to fourfold, or 1.5 eV, apart.", "In 94 random steps of this kind, a second search with two to four times the tries found a path more than 0.1 eV lower, or one with no barrier, in 6, where barriers averaged 1.0 eV. Six slower ones hadn't ended, and neither search can find a mechanism that wasn't among its routes.", "In our DFT code, a finer k-mesh moved barriers and reaction energies by under 0.01 eV on average (under 1%), and by 0.17 eV at most.", "Energies are electronic ones, extrapolated to no smearing, with no zero-point, thermal or entropy terms and no spin–orbit coupling. They hold for this slab and coverage, and the slab's size wasn't varied for this case."], "reacting_bonds": {"site_and_mechanism": "AsH₂ goes to the Al atom and H to the N atom", "bonds_to_form": ["As113–Al2", "H114–N14"], "bonds_to_break": ["As113–H114"]}, "outcome": "One saddle was found on the path.", "values": [{"quantity": "barrier", "definition": "The energy of the saddle less that of the path's start.", "eV": {"r²SCAN+rVV10": 0.29, "HSE06-D3(BJ)": 0.3, "rev-vdW-DF2": 0.28, "RPBE": 0.32}, "agreement": "The slab's 3 methods with dispersion span 0.02 eV, or 7% of r²SCAN+rVV10's value.", "zero_point_term_to_add_eV": {"r²SCAN+rVV10": -0.08}}, {"quantity": "saddle's energy from the gas", "definition": "The energy of the saddle less that of the reactants apart. It's negative where the saddle lies below the gas's level.", "eV": {"r²SCAN+rVV10": -0.68, "HSE06-D3(BJ)": -0.85, "rev-vdW-DF2": -0.59, "RPBE": -0.08}, "agreement": "The slab's 3 methods with dispersion agree on the sign, and span 0.26 eV, or 38% of r²SCAN+rVV10's value. RPBE, without dispersion, has the same sign as r²SCAN+rVV10.", "zero_point_term_to_add_eV": {"r²SCAN+rVV10": -0.01}}, {"quantity": "reverse barrier", "definition": "The energy of the saddle less that of the path's end.", "eV": {"r²SCAN+rVV10": 1.29, "HSE06-D3(BJ)": 1.33, "rev-vdW-DF2": 1.23, "RPBE": 1.29}, "agreement": "The slab's 3 methods with dispersion span 0.10 eV, or 8% of r²SCAN+rVV10's value.", "zero_point_term_to_add_eV": {"r²SCAN+rVV10": -0.11}}, {"quantity": "adsorption energy", "definition": "The energy of the path's start less that of the reactants apart. It's negative where the gas binds, before it reacts. Only places near the reacting sites were searched.", "eV": {"r²SCAN+rVV10": -0.97, "HSE06-D3(BJ)": -1.15, "rev-vdW-DF2": -0.87, "RPBE": -0.4}, "agreement": "The slab's 3 methods with dispersion agree on the sign, and span 0.28 eV, or 29% of r²SCAN+rVV10's value. RPBE, without dispersion, has the same sign as r²SCAN+rVV10.", "zero_point_term_to_add_eV": {"r²SCAN+rVV10": 0.07}}, {"quantity": "reaction energy", "definition": "The energy of the path's end less that of the reactants apart. It's negative where the step releases energy. The product is the minimum in which this path ends, and may not be the lowest.", "eV": {"r²SCAN+rVV10": -1.98, "HSE06-D3(BJ)": -2.18, "rev-vdW-DF2": -1.81, "RPBE": -1.38}, "agreement": "The slab's 3 methods with dispersion agree on the sign, and span 0.37 eV, or 19% of r²SCAN+rVV10's value. RPBE, without dispersion, has the same sign as r²SCAN+rVV10.", "zero_point_term_to_add_eV": {"r²SCAN+rVV10": 0.1}}], "rate_constants": {"about": "log₁₀ of rates in s⁻¹ over one saddle at one site, by harmonic transition-state theory. Each takes its method's energies, and r²SCAN+rVV10's quantum vibrations of the atoms that the zero-point terms cover, with those under 50 cm⁻¹ raised to that. The spread is that of the methods with dispersion. It isn't the whole error, since tunnelling, other paths, anharmonic motion and the other atoms' entropy are left out. None is given where a barrier is too low for the theory, or from a molecule that the method binds by under 3kT. They haven't been checked against measurements, and aren't rates of growth or etching.", "tables": [{"of": "From the path's start over the saddle. The molecule can desorb instead, so this doesn't rank gases by how readily they react.", "rates": [{"celsius": 1100, "log10_per_second": {"r²SCAN+rVV10": 12.2, "HSE06-D3(BJ)": 12.2, "rev-vdW-DF2": 12.3, "RPBE": null}, "spread_in_decades": 0.1}, {"celsius": 1350, "log10_per_second": {"r²SCAN+rVV10": 12.4, "HSE06-D3(BJ)": 12.4, "rev-vdW-DF2": 12.4, "RPBE": null}, "spread_in_decades": 0.0}, {"celsius": 1600, "log10_per_second": {"r²SCAN+rVV10": 12.5, "HSE06-D3(BJ)": 12.5, "rev-vdW-DF2": 12.5, "RPBE": null}, "spread_in_decades": 0.0}]}, {"of": "Backwards from the path's end over the saddle.", "rates": [{"celsius": 1100, "log10_per_second": {"r²SCAN+rVV10": 8.3, "HSE06-D3(BJ)": 8.1, "rev-vdW-DF2": 8.5, "RPBE": 8.3}, "spread_in_decades": 0.4}, {"celsius": 1350, "log10_per_second": {"r²SCAN+rVV10": 9.0, "HSE06-D3(BJ)": 8.9, "rev-vdW-DF2": 9.2, "RPBE": 9.0}, "spread_in_decades": 0.3}, {"celsius": 1600, "log10_per_second": {"r²SCAN+rVV10": 9.5, "HSE06-D3(BJ)": 9.4, "rev-vdW-DF2": 9.7, "RPBE": 9.5}, "spread_in_decades": 0.3}]}]}, "notes": ["In the potential, 1 of the 13 paths that were found reached the product with no saddle.", "HSE06-D3(BJ)'s exact exchange is on VASP's coarser grid (PRECFOCK = Fast). "], "states": {"about": "All of these are r²SCAN+rVV10's, unless a key names another method. An atom's number is its place in the cell, and a bonded neighbour is any atom within about 1.3 times the sum of the covalent radii, which at a saddle can be a mere contact. Energies count from the surface before the step, with any arriving gas far away. An imaginary wavenumber is from DFT's curvature along a direction that the optimiser's model gave, so its size is roughly a lower limit. Stiff vibrations are the harmonic ones above 1300 cm⁻¹, of the atoms around the reacting bonds alone. A slab's gap and edges are those of the whole thin slab at its k-points, surface states and underside included, so they aren't the material's own. Those points omit Γ, so they can overstate even the slab's gap, and serve only to compare states. Where a molecule has no bound empty level, its LUMO is a state of its box. The dipole is the whole cell's, and is positive where its positive end is on top. Bader's charges are from VASP's smooth valence density, in basins that critic2 found, and in tests lay up to 0.23 e from those of our DFT code (about 6% of Si's, and 10% of H's). ", "in_order": [{"state": "the surface before the step", "is": "a minimum", "bonded_neighbours_Å": {"Al2": "N6 1.76, N22 1.84, N23 1.84", "N14": "Al10 1.76, Al18 1.83, Al19 1.83"}, "bader_charges_e": {"Al2": 2.33, "N14": -2.32}, "gap_eV": {"r²SCAN+rVV10": 3.42, "HSE06-D3(BJ)": 4.17}, "band_edges_from_the_vacuum_eV": {"r²SCAN+rVV10": {"highest_filled": -5.84, "lowest_empty": -2.42}, "HSE06-D3(BJ)": {"highest_filled": -6.33, "lowest_empty": -2.16}}, "dipole_e_Å": 0.96}, {"state": "the arriving gas", "is": "a molecule of AsH₃", "lengths_Å": {"As113–H114": 1.52}, "stiff_vibrations_per_cm": [2180, 2200, 2201], "bonded_neighbours_Å": {"As113": "H116 1.52, H115 1.52, H114 1.52", "H114": "As113 1.52"}, "bader_charges_e": {"As113": 0.73, "H114": -0.24}, "homo_lumo_gap_eV": {"r²SCAN+rVV10": 6.74, "HSE06-D3(BJ)": 6.83}}, {"state": "the path's start", "is": "a minimum", "energy_eV": -0.97, "lengths_Å": {"As113–Al2": 2.59, "H114–N14": 3.03, "As113–H114": 1.5}, "stiff_vibrations_per_cm": [2196, 2269, 2291], "bonded_neighbours_Å": {"Al2": "N6 1.78, N22 1.87, N23 1.87, As113 2.59", "N14": "Al10 1.77, Al19 1.84, Al18 1.84", "As113": "H114 1.50, H116 1.50, H115 1.51, Al2 2.59", "H114": "As113 1.50"}, "bader_charges_e": {"Al2": 2.36, "N14": -2.3, "As113": 0.59, "H114": -0.18, "sum over the atoms from the gas": -0.01}, "gap_eV": {"r²SCAN+rVV10": 3.16, "HSE06-D3(BJ)": 3.89}, "dipole_e_Å": 1.32}, {"state": "the saddle", "is": "a saddle", "energy_eV": -0.68, "lengths_Å": {"As113–Al2": 2.55, "H114–N14": 1.78, "As113–H114": 1.57}, "angles_deg": {"H114–As113–Al2": 94, "As113–H114–N14": 136}, "imaginary_wavenumber_per_cm": 522, "stiff_vibrations_per_cm": [1726, 2239, 2265], "bonded_neighbours_Å": {"Al2": "N6 1.78, N23 1.89, N22 1.89, As113 2.55", "N14": "Al10 1.77, Al19 1.86, Al18 1.86", "As113": "H115 1.50, H116 1.50, H114 1.57, Al2 2.55", "H114": "As113 1.57"}, "bader_charges_e": {"Al2": 2.35, "N14": -2.25, "As113": 0.29, "H114": 0.04, "sum over the atoms from the gas": -0.07}, "gap_eV": {"r²SCAN+rVV10": 3.11, "HSE06-D3(BJ)": 3.84}, "dipole_e_Å": 1.26}, {"state": "the path's end", "is": "a minimum", "energy_eV": -1.98, "lengths_Å": {"As113–Al2": 2.49, "H114–N14": 1.03, "As113–H114": 2.56}, "stiff_vibrations_per_cm": [2119, 2188, 3336], "bonded_neighbours_Å": {"Al2": "N6 1.83, N23 1.94, N22 1.95, As113 2.49", "N14": "H114 1.03, Al10 1.85, Al18 1.93, Al19 1.93", "As113": "H115 1.52, H116 1.53, Al2 2.49", "H114": "N14 1.03"}, "bader_charges_e": {"Al2": 2.31, "N14": -2.08, "As113": -0.22, "H114": 0.46, "sum over the atoms from the gas": -0.26}, "gap_eV": {"r²SCAN+rVV10": 2.52, "HSE06-D3(BJ)": 3.16}, "dipole_e_Å": 0.71}]}, "structures": {"about": "Positions in Å of the reacting groups and the atoms that hold them, with the vacuum along +z. The slab is periodic in its plane, so two bonded atoms may be printed a cell apart. The minima and saddles are r²SCAN+rVV10's.", "the path's start": "Al2 4.66 2.56 13.66; N6 4.66 4.35 13.73; Al10 4.66 -2.39 13.51; N14 4.66 -0.64 13.74; Al18 3.10 -0.05 12.95; Al19 6.21 -0.05 12.94; N22 3.11 1.85 12.88; N23 6.20 1.85 12.87; As113 4.71 1.40 15.97; H114 3.61 0.46 16.37; H115 4.76 2.24 17.23; H116 5.90 0.52 16.26", "the saddle": "Al2 4.66 2.61 13.71; N6 4.66 4.40 13.71; Al10 4.66 -2.45 13.49; N14 4.66 -0.69 13.74; Al18 3.11 -0.05 12.94; Al19 6.20 -0.05 12.95; N22 3.13 1.85 12.90; N23 6.18 1.85 12.90; As113 4.71 1.46 15.98; H114 4.61 0.01 15.37; H115 3.68 1.69 17.05; H116 5.96 1.52 16.80", "the path's end": "Al2 4.67 2.62 13.86; N6 4.66 4.44 13.68; Al10 4.66 -2.58 13.51; N14 4.66 -0.74 13.75; Al18 3.07 -0.02 12.93; Al19 6.25 -0.02 12.92; N22 3.14 1.86 12.91; N23 6.18 1.86 12.89; As113 4.86 1.69 16.16; H114 4.65 -0.42 14.72; H115 4.24 2.90 16.82; H116 6.27 2.28 16.25"}, "run_times": ["relaxations with the learned potential PET-MAD and D3(BJ) (112 atoms): 27 s on 8 vCPUs (Intel Xeon).", "search for the step's paths with the learned potential PET-MAD and D3(BJ) (116 atoms): 2,558 s on 16 vCPUs (AMD EPYC).", "r²SCAN+rVV10 relaxation in VASP, with the learned potential PET-MAD choosing the steps, 2 runs (112 to 116 atoms): 574 to 588 s each on 32 vCPUs (AMD EPYC).", "r²SCAN+rVV10 single point in VASP, after a rough start in RPBE, 5 runs (112 to 116 atoms): 296 to 379 s each on 32 vCPUs (AMD EPYC, Intel Xeon).", "r²SCAN+rVV10 relaxation of a molecule in VASP, with the learned potential PET-MAD choosing the steps (4 atoms): 108 s on 8 vCPUs (AMD EPYC).", "r²SCAN+rVV10 single point of a molecule in VASP, after a rough start in RPBE (4 atoms): 115 s on 8 vCPUs (AMD EPYC).", "r²SCAN+rVV10 search for saddles and their ends in VASP, with the learned potential PET-MAD choosing the steps (116 atoms): 8,931 s on 32 vCPUs (AMD EPYC).", "rev-vdW-DF2 single point of a molecule in VASP, after a rough start in RPBE (4 atoms): 38 s on 8 vCPUs (Intel Xeon).", "RPBE single point of a molecule in VASP, after a rough start in RPBE (4 atoms): 15 s on 8 vCPUs (Intel Xeon).", "HSE06-D3(BJ) single point of a molecule in VASP, after a rough start in RPBE (4 atoms): 21 s on 8 vCPUs (Intel Xeon).", "rev-vdW-DF2 single point in VASP, after a rough start in RPBE, 4 runs (112 to 116 atoms): 312 to 343 s each on 16 vCPUs (AMD EPYC).", "RPBE single point in VASP, after a rough start in RPBE, 4 runs (112 to 116 atoms): 261 to 336 s each on 16 vCPUs (AMD EPYC).", "HSE06-D3(BJ) single point in VASP, after a rough start in RPBE, 4 runs (112 to 116 atoms): 1,207 to 2,026 s each on 32 vCPUs (AMD EPYC).", "r²SCAN+rVV10 force constants by finite differences in VASP, 4 runs (112 to 116 atoms): 4,051 to 20,187 s each on 32 vCPUs (AMD EPYC).", "r²SCAN+rVV10 force constants by finite differences in VASP (4 atoms): 520 s on 8 vCPUs (Intel Xeon)."]}